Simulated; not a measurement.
{"formula": "AuAmBr6", "space_group": "C2/m", "property": "Bader charges", "method": {"name": "r²SCAN+rVV10, with Bader's analysis of the density", "program": "our DFT code", "known_error": "In our tests on over 100 crystals, our DFT code's and VASP's mean charges of an element differed by 0.01 e in the median, and by about 0.3 e at most, in perchlorates, where our DFT code's match a calculation with all the electrons."}, "notes": ["Sites are numbered by element in the order of the structure's list, and are given only where an element's atoms differ by 0.05 e or more.", "A Bader charge is not an oxidation state: in a salt it's usually smaller, and in an alloy it also counts how the atoms share the space.", "Our own script averages the atoms' charges, and gives any maximum of the density on a bond between two like atoms of a non-metal or metalloid to those atoms.", "The values leave out spin–orbit coupling.", "The remaining notes are on the crystal's structure and ground state.", "Nearly all the compounds of Am from which the hull is built are copies of like elements' compounds, so a missing competing phase is likelier than usual.", "A partly filled 5f shell has several states in r²SCAN, and a calculation can end in one that is up to 0.1 eV per atom above the lowest, with another gap and another ranking of the magnetic orders. In our tests against measurement, r²SCAN bound trivalent americium too weakly, by about 0.8 eV for each Am atom, and tetravalent by 0.4. So it can make americium divalent where it really isn't.", "The ground state's moments on americium are the spins alone, without the orbital moments that spin–orbit coupling brings. In trivalent americium, the usual kind, the orbital moment cancels the spin, so americium may really have no moment.", "r²SCAN puts the filled 5f levels of americium too high and the empty ones too low, so the real gap may be much wider than r²SCAN's, as it was by 1.5 to 2 eV in our tests of three dioxides.", "The ground state's two gaps alone don't show whether spin–orbit coupling has inverted the bands.", "With spin–orbit coupling a gap in r²SCAN+rVV10 is usually too narrow, unless the bands are inverted, so it needn't be nearer the real one than the gap without.", "r²SCAN+rVV10 can choose the wrong magnetic order, or give one to a crystal that really has none."], "caution": "The crystal's structure or ground state is in some doubt; see the notes after the results.", "structure": {"cell": {"a": 7.167, "b": 10.725, "c": 7.243, "beta": 113}, "sites": [["Au", "2a", 0, 0, 0], ["Am", "2d", 0, 0.5, 0.5], ["Br", "4i", 0.2729, 0, 0.7273], ["Br", "8j", 0.2029, 0.1711, 0.2192]], "relaxed_in": "r²SCAN+rVV10", "starting_structure": "a guess, made by putting other elements into a known structure and scaling its cell"}, "values": {"mean_charges_e": {"Au": 0.55, "Am": 1.86, "Br": -0.4}, "charges_of_unlike_sites_e": {"Br1": -0.55, "Br2": -0.33}, "mean_basin_volumes_Å3": {"Au": 20.6, "Am": 21.2, "Br": 35.6}}, "ground_state": {"method": "r²SCAN+rVV10", "program": "our DFT code", "energy_above_hull_meV_per_atom": 78, "magnetic_order": "antiferromagnetic"}, "notes_on_the_results": {"notes": ["The remaining notes are on the crystal's structure and ground state.", "The crystal's relaxation moved far from the starting structure."]}, "run_times": {"this_property": ["Our DFT code, r²SCAN+rVV10 single point with Bader charges (16 atoms, 96 k-points, spin-polarised): 75 s on 16 vCPUs (Intel Xeon)."]}}